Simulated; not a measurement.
{"formula": "LiBaSb", "space_group": "P6_3/mmc", "property": "electric field gradients and quadrupole couplings", "method": {"name": "r²SCAN+rVV10", "program": "dft", "known_error": "In our tests on 74 crystals, 83 quadrupole couplings of various elements lay typically 10% from the measured ones, and within 25% four times in five, though small ones can be far off."}, "notes": ["The gradients are for atoms at rest. Vzz is the tensor's principal value of largest size. A coupling is the size of eQVzz/h, for the isotope's tabulated quadrupole moment Q (Stone, IAEA, INDC(NDS)-0833, 2021).", "Spin–orbit coupling is left out, which can move the gradients at and beside Sb. In our tests it moved some heavy elements' by next to nothing, and Bi's in Bi₂Se₃ by over half.", "The remaining notes are on the crystal's structure and ground state.", "Without spin–orbit coupling, a narrow gap in r²SCAN+rVV10 of a compound of Sb, Te, Hg or Tl can be too wide as well as too narrow.", "With spin–orbit coupling a gap in r²SCAN+rVV10 is usually too narrow, so it needn't be nearer the real one than the gap without."], "values": {"sites": {"Li": {"Vzz_1e21_V_per_m2": 0.27, "asymmetry": 0.0, "isotope": "7Li", "quadrupole_coupling_size_MHz": 0.265, "highest_NQR_line_MHz": 0.132}, "Ba": {"Vzz_1e21_V_per_m2": -2.24, "asymmetry": 0.0, "isotope": "137Ba", "quadrupole_coupling_size_MHz": 12.8, "highest_NQR_line_MHz": 6.4}, "Sb": {"Vzz_1e21_V_per_m2": 1.16, "asymmetry": 0.0, "Vzz_axis": "along c", "isotope": "121Sb", "quadrupole_coupling_size_MHz": 15.2, "highest_NQR_line_MHz": 4.57}}}, "structure": {"cell": {"a": 4.905, "c": 9.107}, "sites": [["Li", "2c", "1/3", "2/3", 0.25], ["Ba", "2a", 0, 0, 0], ["Sb", "2d", "1/3", "2/3", 0.75]], "relaxed_in": "r²SCAN+rVV10", "starting_structure": "a measured one from the Crystallography Open Database"}, "ground_state": {"method": "r²SCAN+rVV10", "program": "dft", "energy_above_hull_meV_per_atom": 0, "magnetic_order": "none"}, "notes_on_the_results": {"notes": ["By Löwdin's projections, Sb's p orbital along the axis of Vzz holds 1.41 electrons, and the two across it 1.43 each on average. These counts move charge from anions to cations, so they compare only between sites with like neighbours, and to about 0.03 electron. In our tests an imbalance of under 0.2 electron followed the gradient poorly."]}, "run_times": {"this_property": ["r²SCAN+rVV10 single point with electric field gradients (6 atoms, 256 k-points): 9 s on 4 vCPUs (AMD EPYC).", "r²SCAN+rVV10 single point (6 atoms, 256 k-points): 13 s on 4 vCPUs (AMD EPYC).", "Together these used 88 vCPU-seconds."]}}